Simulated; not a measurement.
{"formula": "Ba2H2Se", "space_group": "P-3m1", "property": "relaxed structure and formation energy", "method": {"name": "r²SCAN+rVV10", "program": "dft"}, "notes": ["A learned potential took the relaxation's first steps, and DFT finished it. No distortion of lower symmetry was looked for, except any that an order of spins or orbitals brings, so the crystal may be unstable against one.", "The hull is built from a list of measured and predicted phases of these elements, in the same method. Most of those were relaxed by a learned potential and then loosely by DFT, which in a few left the potential's cell as it was.", "The formation energy leaves out zero-point energy, which matters with so much hydrogen.", "The formation energy is relative to bcc Ba, H₂ molecules and trigonal Se.", "Our list of phases has no other structure of this formula, so none was compared.", "The gap in r²SCAN+rVV10 is typically 20 to 30% too narrow, by our tests."], "structure": {"cell": {"a": 4.565, "c": 7.487}, "sites": [["Ba", "2d", "1/3", "2/3", 0.2585], ["H", "2d", "1/3", "2/3", 0.6194], ["Se", "1a", 0, 0, 0]], "relaxed_in": "r²SCAN+rVV10", "before_relaxation": {"source": "a calculated one from the Alexandria database", "space_group": "P-3m1", "cell": {"a": 4.612, "c": 7.508}, "sites": [["Ba", "2d", "1/3", "2/3", 0.2577], ["H", "2d", "1/3", "2/3", 0.6197], ["Se", "1a", 0, 0, 0]]}}, "values": {"formation_energy_eV_per_atom": -1.314, "energy_above_hull_meV_per_atom": 40, "cohesive_energy_eV_per_atom": 3.68, "band_gap_eV": 2.23, "gap_is_direct": false, "least_direct_gap_eV": 2.57, "density_g_per_cm3": 4.37, "volume_Å3_per_atom": 27.02, "magnetic_order": "none", "dimensions_of_bonding": 3, "is_polar": false, "nearest_neighbours_Å": {"Ba–H": 2.7, "Ba–Se": 3.27}, "neighbours": {"Ba": "4 H (1 at 2.70 and 3 at 2.79 Å) and 3 Se at 3.27 Å", "H": "4 Ba (1 at 2.70 and 3 at 2.79 Å)", "Se": "6 Ba at 3.27 Å"}, "lowest_mixture_of_other_formulas": [{"formula": "BaH2", "space_group": "Pnma", "share_of_atoms": 0.6, "formation_energy_eV_per_atom": -0.661, "structure_is_from": "the Materials Project"}, {"formula": "BaSe", "space_group": "Fm-3m", "share_of_atoms": 0.4, "formation_energy_eV_per_atom": -2.395, "structure_is_from": "the Materials Project"}], "energy_above_that_mixture_meV_per_atom": 40}, "notes_on_the_results": {"notes": ["Through its 4 H and 3 Se, Ba shares edges with 12 Ba, and corners with 3 Ba.", "The relaxed crystal is itself among the listed phases, one from Alexandria.", "No moments survive from a start with parallel spins.", "The band gap is indirect, from Γ to M. The least direct gap lies at M."], "on_the_method": {"known_error": "On compounds with a large volume per atom in our tests, it missed measured formation enthalpies by 0.06 eV per atom and volumes by 1.7% on average. Its competing phases and elements may have used any of our builds. Put on one zero, their energies agreed within 0.13 meV per atom in nine of ten, but about one magnetic run in fifty ended in another state."}}, "run_times": {"relaxation_and_ground_state": ["The learned potential PET-MAD, first guess at the structure, which DFT may not use (5 atoms): 9 s on 4 vCPUs (Intel Xeon).", "r²SCAN+rVV10 single point, 2 runs (5 atoms): 4 s (75 k-points, spin-polarised) and 4 s (320 k-points) on 4 vCPUs (AMD EPYC).", "r²SCAN+rVV10 relaxation (5 atoms, 75 k-points, 4 steps): 4 s on 4 vCPUs (AMD EPYC).", "r²SCAN+rVV10 single point with band energies, 2 runs (5 atoms, 75 k-points): 3 s (bands at 21 k-points) and 5 s (bands at 68 k-points) on 4 vCPUs (AMD EPYC).", "Together these used 1.9 vCPU-minutes."]}}